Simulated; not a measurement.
{"formula": "TlBiO2", "space_group": "C2/c", "property": "effective masses", "method": {"name": "r²SCAN+rVV10 without spin–orbit coupling or phonons, as the bare bands' conductivity masses, averaged over each edge's carriers at 300 K", "program": "The DFT code and BoltzTraP2 26.3.1", "known_error": "In our tests against HSE06 with spin–orbit coupling, r²SCAN's mean masses were 8% off for the electrons of 12 semiconductors and 13% off for the holes of nine, which were mostly too light."}, "notes": ["A carrier's mass is the harmonic mean over directions.", "The distance to the next band is the least at one k-point, among the states within 0.1 eV of the edge.", "Spin–orbit coupling on its heavy atoms can change the masses markedly.", "Coordinates of k are in the reciprocal axes of the conventional cell.", "The remaining notes are on the crystal's structure and ground state.", "The gap in r²SCAN+rVV10 is typically 20 to 30% too narrow, by our tests."], "caution": "The crystal's structure or ground state is in some doubt; see the notes after the results.", "structure": {"cell": {"a": 7.551, "b": 10.103, "c": 5.611, "beta": 130.24}, "sites": [["Tl", "4e", 0, 0.1412, 0.25], ["Bi", "4e", 0, 0.599, 0.25], ["O", "8f", 0.2283, 0.4847, 0.2302]], "relaxed_in": "r²SCAN+rVV10", "starting_structure": "a calculated one, made by putting other elements into a structure from the Materials Project or the Crystallography Open Database and relaxing it with the learned potential PET-OMat"}, "values": {"electron_mass_mₑ": 0.33, "electron_masses_by_direction_mₑ": {"at 11° from the normal to the bc plane": 0.24, "at 11° from c": 0.38, "along b": 0.45}, "electron_mass_within_layers_mₑ": 0.29, "electron_density_of_states_mass_mₑ": 0.34, "effective_density_of_conduction_states_at_300_K_per_cm3": 4.9e+18, "conduction_bottom_at": "zone-boundary point k = (0, 1, 0)", "distance_to_the_next_conduction_band_eV": 0.31, "hole_mass_mₑ": 1.4, "hole_masses_by_direction_mₑ": {"along b": 1.2, "at 15° from the normal to the bc plane": 1.2, "at 15° from c": 1.9}, "hole_mass_within_layers_mₑ": 1.5, "hole_density_of_states_mass_mₑ": 2.1, "effective_density_of_valence_states_at_300_K_per_cm3": 7.6e+19, "valence_top_at": "near k = (0.34, 0, −0.19)", "distance_to_the_next_valence_band_eV": 1.03}, "ground_state": {"method": "r²SCAN+rVV10", "program": "dft", "energy_above_hull_meV_per_atom": 31, "magnetic_order": "none"}, "notes_on_the_results": {"notes": ["The remaining notes are on the crystal's structure and ground state.", "The crystal lies 31 meV per atom above another structure of this formula, one from our own calculations in space group I-4."]}, "run_times": {"this_property": ["r²SCAN+rVV10 single point with band energies, 5 runs (8 atoms, 60 k-points): from 3 s (bands at 103 k-points) to 12 s (bands at 287 k-points) on 16 vCPUs (AMD EPYC), summing to 35 s.", "r²SCAN+rVV10 single point with band energies (8 atoms, 60 k-points, bands at 1 k-point): 4 s on 4 vCPUs (AMD EPYC).", "BoltzTraP2, band interpolation and Boltzmann transport (8 atoms, 3 bands, 600 irreducible k-points): 6 s on 4 vCPUs (AMD EPYC).", "Together these used 10 vCPU-minutes."]}}